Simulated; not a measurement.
{"formula": "TaPtAl", "space_group": "I4mm", "property": "optical response and colour of a metal", "method": {"name": "r²SCAN", "program": "dft", "known_error": "In our tests on 21 metals, its reflectance near 633 nm missed the measured one by 4 percentage points in the median, but by 19 to 28 in copper, TiN and AuAl₂, and in an earlier test by 38 in VN."}, "notes": ["The spectrum is that of independent particles, without local fields or spin–orbit coupling. The free electrons' damping isn't calculated, but taken as 0.1 eV. The transitions between bands are smeared by 0.1 eV, and their lifetimes, which would smooth peaks and dips, are left out.", "A reflectance is a flat surface's at normal incidence, and the colour is that of its mirror reflection in daylight. They and ε are means over polarisations. The film is free-standing and has that mean ε, and the sunlight is AM1.5G. The sphere is far smaller than the wavelength, and a value for a range is a mean over photon energy.", "The lowest plasmon is taken as the first energy at which ε₁ rises through zero with an ε₂ under 2, or under 5 if that zero is sharp. The strongest peak of energy loss can lie far higher. Over 8 eV ε₁ often grazes zero, so the plasmon can be many eV wide, and another zero could have counted. Its energy hasn't been tested against measurement."], "structure": {"cell": {"a": 2.887, "c": 11.156}, "sites": [["Ta", "2a", 0, 0, 0], ["Pt", "2a", 0, 0, 0.3178], ["Al", "2a", 0, 0, 0.6718]], "relaxed_in": "r²SCAN", "starting_structure": "a calculated one from the Alexandria database"}, "values": {"unscreened_plasma_energy_of_free_electrons_eV": 3.66, "least_unscreened_plasma_energy_over_polarisations_eV": 3.61, "polarisation_of_plasmon_and_onset": "none, as they are those of the mean ε", "lowest_plasmon_eV": 19.81, "interband_onset_eV": 0.49, "reflectance_percent": {"450 nm": 49, "550 nm": 52, "633 nm": 58, "650 nm": 58}, "permittivity_at_633_nm": {"ε1": 1.9, "ε2": 27}, "interband_ε2": {"0.5 eV": 1.2, "0.75 eV": 22, "1 eV": 33, "1.25 eV": 38, "1.5 eV": 30, "2 eV": 25, "3 eV": 19, "5 eV": 14}, "colour_CIELAB": {"L*": 78, "a*": 2, "b*": 4, "C*": 4}, "sunlight_absorbed_by_an_opaque_piece_percent": 45, "daylight_through_a_10_nm_film_percent": 20, "width_of_hyperbolic_range_eV": 0.0, "absorption_of_a_small_sphere_in_water_um2_per_um3": {"400 to 700 nm": 12, "700 to 1350 nm": 3.4}, "mean_interband_ε2_from_800_to_2500_nm": 27}, "ground_state": {"method": "r²SCAN", "program": "dft", "energy_above_hull_meV_per_atom": 77, "magnetic_order": "none"}, "notes_on_the_results": {"notes": ["The free electrons' plasma energy is 3.66 eV (3.7 across c and 3.6 along c). The mean ε₁ first rises through zero at 0.52 eV, but with an ε₂ of 11 that is too damped to count as a plasmon. The lowest zero that is sharp, or has little loss, is the plasmon at 19.81 eV.", "Up to 8 eV, the mean ε₂ of the transitions between bands has a local peak of 38 at 1.2 eV. It first reaches 1 at 0.49 eV. A clear window, in which it stays under 1 just above the plasmon, is looked for only where the plasmon lies under 5 eV.", "At 633 nm, by axis, ε is 4.0 + 27i across c and −2.3 + 26i along c. Depending on the polarisation, it reflects 57% across c and 59% along c, a contrast of 3 points by the unrounded values.", "The absorption of a small sphere of it in water has no strong, clear peak between 0.5 and 5 eV, but rises to 39 μm² per μm³ by 5 eV. The sphere's plasmon needs ε₁ near −3.5 and a small ε₂.", "From 5.27 eV to 5.91 eV, ε₁ is negative for one polarisation and positive for another, and that is the widest of several such stretches. But to count as hyperbolic it has to be larger in size than ε₂ in both, and no such range is 0.05 eV wide. Within that stretch it comes nearest at 5.57 eV, where ε is −1.4 + 12i across c and 1.5 + 12i along c."]}, "run_times": {"this_property": ["r²SCAN single point with independent-particle optics (3 atoms, 1,600 k-points, 43 bands, k·p interpolation between the k-points): 58 s on 4 vCPUs (Intel Xeon)."]}}